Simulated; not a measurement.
{"material": "amorphous Zn₆₂Ga₁₇Si₁₂In₉ oxide", "nominal_atomic_percent": {"Ga": 7.56, "In": 4.0, "O": 55.56, "Si": 5.33, "Zn": 27.56}, "how_its_cells_were_made": "The learned potential PET-MAD-S 1.6 cooled 6 melts of about 100 atoms (starting temperature 2400 to 3000 K) at 54 to 65 K/ps, with its pressure corrected to DFT's, to 45% of their starting temperature, and then to 300 K in a few ps. VASP, in r²SCAN+rVV10 without spin, then relaxed each glass's atoms and volume at 0 K. Springs kept the hot anions from pairing. So fast a quench leaves more disorder than a real glass has, and the composition may really crystallise or unmix.", "cell": "Number 1 of 6. One cell's values scatter about the glass's.", "atoms_in_the_cell": {"Ga": 8, "In": 4, "O": 56, "Si": 5, "Zn": 28}, "structure": {"method": "A learned potential's quench, last relaxed in r²SCAN+rVV10 by our DFT code.", "cubic_cell_side_angstrom": 10.638, "positions_angstrom": {"Ga": [[10.43, 0.64, 3.59], [8.55, 2.12, 1.62], [2.81, 8.0, 7.54], [0.48, 7.07, 1.73], [9.03, 6.87, 3.92], [4.61, 0.2, 9.47], [6.72, 4.2, 7.06], [9.2, 4.27, 10.63]], "In": [[2.66, 4.79, 6.39], [7.83, 1.35, 4.94], [6.2, 7.13, 6.11], [5.13, 3.76, 4.59]], "O": [[5.66, 9.2, 9.79], [1.49, 5.87, 0.69], [5.81, 5.47, 3.4], [4.23, 0.41, 4.97], [2.27, 6.8, 6.29], [7.31, 10.28, 5.96], [8.77, 5.05, 4.05], [3.5, 2.93, 5.81], [1.56, 3.35, 3.09], [0.53, 4.29, 5.84], [5.32, 5.21, 6.35], [6.7, 2.95, 5.66], [9.28, 2.12, 3.61], [3.91, 7.23, 10.17], [10.46, 10.59, 9.47], [9.28, 7.58, 9.83], [4.65, 7.74, 7.75], [7.01, 2.99, 2.16], [9.36, 7.38, 2.18], [3.0, 10.22, 10.11], [9.23, 10.04, 4.12], [1.51, 7.77, 8.85], [6.45, 0.44, 3.45], [3.6, 6.72, 2.32], [8.12, 0.2, 8.5], [0.75, 6.22, 3.36], [3.5, 5.21, 4.34], [8.52, 0.27, 1.37], [0.55, 1.62, 7.92], [0.77, 0.65, 2.04], [5.6, 0.18, 7.8], [9.12, 1.63, 6.73], [6.43, 3.52, 8.7], [10.16, 4.81, 9.17], [6.85, 8.53, 1.65], [7.96, 5.62, 7.03], [1.03, 8.75, 1.17], [6.36, 6.6, 9.44], [8.61, 2.54, 10.34], [1.75, 2.56, 10.32], [4.55, 4.12, 0.28], [9.95, 3.57, 1.57], [7.82, 5.33, 0.65], [10.19, 9.83, 7.1], [2.32, 4.57, 8.45], [7.26, 8.42, 7.54], [1.76, 9.15, 4.23], [5.78, 1.13, 0.02], [4.45, 2.24, 3.13], [2.8, 9.69, 6.83], [3.64, 1.62, 8.57], [4.02, 10.31, 2.47], [1.0, 1.16, 4.95], [7.55, 7.8, 4.59], [9.98, 7.27, 5.52], [4.71, 7.66, 4.63]], "Si": [[5.2, 7.73, 9.31], [9.76, 0.6, 7.96], [7.0, 10.06, 7.52], [4.84, 0.63, 3.47], [4.47, 6.39, 3.63]], "Zn": [[3.59, 9.19, 4.98], [1.79, 0.82, 9.33], [2.47, 8.47, 10.52], [3.55, 5.73, 0.64], [1.06, 2.55, 1.4], [5.34, 2.58, 1.31], [2.54, 2.2, 4.28], [2.18, 9.87, 2.4], [8.03, 7.4, 0.71], [8.14, 6.83, 8.54], [4.1, 1.19, 6.76], [10.21, 10.24, 0.75], [1.19, 7.39, 4.82], [1.13, 5.93, 9.39], [10.32, 3.99, 3.54], [0.11, 2.48, 6.13], [8.9, 8.96, 5.76], [0.71, 3.33, 8.85], [9.67, 5.4, 6.17], [7.15, 1.85, 9.34], [3.46, 3.3, 9.49], [2.2, 5.12, 2.81], [1.16, 10.13, 5.94], [7.48, 4.81, 2.57], [6.71, 10.15, 0.73], [10.44, 8.71, 8.85], [7.55, 9.35, 3.21], [6.26, 4.8, 10.16]]}}, "density": {"method": "The volume that VASP's r²SCAN+rVV10 gave after the learned potential's quench.", "known_error": "It was 4% from the measured density (root mean square) in 45 oxide glasses and dense films.", "g_per_cm3": 5.36}, "thermal_conductivity": {"method": "Calculated by the harmonic theory of Allen and Feldman, in r²SCAN+rVV10 without spin, by our plane-wave PAW DFT code. That relaxed the cell's atoms again at its volume, to 0.003 eV/Å, and found its force constants by perturbation theory, at 500 eV and Γ. They were interpolated to 4×4×4 wavevectors, with the long-ranged forces of the Born charges. A mode's diffusivity sums its couplings to the others by the heat flux, and we gave that sum's delta function a Gaussian's standard deviation of 1 meV, which is four spacings of the lower half of the modes. The modes have Bose–Einstein statistics, and the structure is frozen at every temperature. Anharmonicity, the long free paths of sound waves, any electrons' heat and a film's interfaces are left out.", "known_error": "It usually reads low, and it failed its check on films. For about 55 bulk oxide glasses at room temperature, it gave a median 0.8 of the measured value, and 0.65 to 1.1 for eight in ten. About a quarter of those were measured as diffusivities, which we multiplied by our own heat capacities. For 19 oxide and nitride films the median was 0.8 too, but that range was 0.5 to 1.6, and it predicted the changes between one laboratory's films no better than assuming none. In–Zn and In–Ga–Zn oxides read 0.45 to 0.75, and no oxide of Hf or Zr could be checked. Other temperatures are nearly unchecked, and the cold values can be much lower still, as Si₃N₄'s was at 100 K.", "at_300_k_w_per_m_k": 0.693, "along_x_y_and_z_at_300_k_w_per_m_k": [0.712, 0.713, 0.655], "by_temperature_w_per_m_k": {"100 K": 0.418, "150 K": 0.531, "200 K": 0.606, "250 K": 0.657, "300 K": 0.693, "400 K": 0.737, "500 K": 0.762, "600 K": 0.776}}, "dielectric_response": {"method": "Perturbation theory in r²SCAN+rVV10 by our DFT code, on a shifted 2×2×2 mesh, with the ions' part from the harmonic modes at Γ. One soft mode can dominate that part in a cell.", "known_error": "These weren't themselves checked against measurements. In 356 oxide cells both constants were a median 2% above those of a method in VASP, whose static constant erred by about 25% against measured oxides. That one was 1.6 to 1.8 times too high for five of nine films with much La or Zr, and only 0.4 to 0.6 of the four highest measured constants, those of Nb₂O₅, SrTa₂O₆, LaLuO₃ and a bismuth borate.", "electronic_dielectric_constant": 3.8, "static_dielectric_constant": 12.1, "mean_born_charges_e": {"Ga": 2.77, "In": 3.3, "O": -1.98, "Si": 3.32, "Zn": 2.11}}, "run_times": ["r²SCAN+rVV10 relaxation, perturbation theory with a field and Allen–Feldman sums in our DFT code (101 atoms): 743 s on 16 vCPUs (AMD EPYC)."]}